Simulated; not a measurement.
{"formula": "FeGaF5", "space_group": "Immm", "property": "magnetic ground state among collinear orders", "method": {"name": "r²SCAN+U (U = 2.5 eV on Fe)", "program": "dft", "known_error": "On oxides and halides with a U in our tests, it told rightly whether a magnet has a net moment or is an antiferromagnet in 158 of 184, missed measured ordered moments by 0.3 μB on average, and gave an order to 10 of 11 that really have none. Its competing phases and elements may have used one too. Put on one zero, their energies agreed within 0.13 meV per atom in nine of ten, but about one magnetic run in fifty ended in another state."}, "notes": ["The moments are spins alone, and a site's is that within a sphere whose radius is about 0.4 of its atom's shortest bond.", "A label such as F3 counts that element's sites, in the structure's order.", "In our tests on five chlorides and bromides, the gap in r²SCAN with a U was up to 1.5 eV too narrow. We have tested no fluoride, whose gap may be several eV too narrow."], "caution": "Some of these results are doubtful; see the notes after them.", "structure": {"cell": {"a": 3.707, "b": 6.289, "c": 7.632}, "sites": [["Fe", "2a", 0, 0, 0], ["Ga", "2c", 0.5, 0.5, 0], ["F", "2d", 0.5, 0, 0.5], ["F", "4h", 0, 0.3004, 0.5], ["F", "4i", 0, 0, 0.2535]], "relaxed_in": "r²SCAN+U (U = 2.5 eV on Fe)", "starting_structure": "a calculated one from the Alexandria database"}, "values": {"magnetic_order": "antiferromagnetic", "kind_of_order_is_decided_in_this_method": true, "net_moment_μB_per_formula_unit": 0.0, "site_moments_μB": {"Fe": [3.41, -3.41], "F3": [0.04, -0.04]}, "list_of_orders": [{"order": "the ground state's order (spins opposed in all of the Fe–Fe pairs at 3.71 Å, half at 5.28 Å and all at 6.29 Å)", "energy_meV_per_magnetic_atom": -2.5}, {"order": "spins opposed in all of the Fe–Fe pairs at 3.71 Å, half at 5.28 Å and none at 6.29 Å", "energy_meV_per_magnetic_atom": -2.5}, {"order": "spins opposed in half of the Fe–Fe pairs at 3.71 Å, 3/4 at 5.28 Å and none at 6.29 Å", "energy_meV_per_magnetic_atom": -1.7}, {"order": "spins opposed in half of the Fe–Fe pairs at 3.71 Å, 1/4 at 5.28 Å and none at 6.29 Å", "energy_meV_per_magnetic_atom": -1.3}, {"order": "parallel spins", "energy_meV_per_magnetic_atom": 0}]}, "ground_state": {"method": "r²SCAN+U", "program": "dft", "energy_above_hull_meV_per_atom": 27}, "notes_on_the_results": {"notes": ["By their coarse meshes of k-points, the list's energies can be several meV off.", "Spins are opposed in all of the Fe–Fe pairs at 3.71 Å and in half at 5.28 Å. The spins form alternating (110) layers, 3.2 Å apart.", "This is the lowest state found from eight collinear starts. The list's distances and energies, per Fe, are from rougher runs with fewer k-points, on the structure relaxed from parallel spins. With the full k-points, and relaxed only where that promised a gain, this state lies 2.5 meV per Fe below parallel spins. Relaxing this order promised next to no gain, so its structure is the one to which the parallel start relaxed. The list leaves out further states, from −1.0 up.", "The electrons with a U may settle in several states, and this is the lowest that a search found in this cell."]}}